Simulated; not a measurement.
{"formula": "RbKFe2Cl8", "space_group": "C2/m", "property": "electric field gradients and quadrupole couplings", "method": {"name": "r²SCAN+U+rVV10 (U = 2.5 eV on Fe)", "program": "dft", "known_error": "In our tests on 74 crystals, none a known magnet or with a U, 83 quadrupole couplings lay typically 10% from the measured ones, but small ones can be far off, and in four salts with nearly degenerate d orbitals Fe's Mössbauer splittings were mostly 1.6 to 3 times too large."}, "notes": ["The gradients are for atoms at rest. Vzz is the tensor's principal value of largest size. A coupling is the size of eQVzz/h, for the isotope's tabulated quadrupole moment Q (Stone, IAEA, INDC(NDS)-0833, 2021). A site's number counts its element's sites in the structure's order.", "The gradients are those of the magnetic state, whose order, uneven filling of the orbitals or slight distortion can give a site a gradient or an asymmetry that the structure's symmetry forbids. Where it makes a site's atoms differ, the largest is given. An NQR line leaves out the hyperfine field of that order, which would split it.", "The remaining notes are on the crystal's structure and ground state.", "In our tests on five chlorides and bromides, the gap in r²SCAN with a U was up to 1.5 eV too narrow.", "r²SCAN+U+rVV10 can choose the wrong magnetic order, or give one to a crystal that really has none."], "caution": "The crystal's structure or ground state is in some doubt; see the notes after the results.", "values": {"sites": {"Rb": {"Vzz_1e21_V_per_m2": -4.38, "asymmetry": 0.57, "isotope": "87Rb", "quadrupole_coupling_size_MHz": 14.1, "highest_NQR_line_MHz": 7.43}, "K": {"Vzz_1e21_V_per_m2": -1.77, "asymmetry": 0.39, "isotope": "39K", "quadrupole_coupling_size_MHz": 2.58, "highest_NQR_line_MHz": 1.32}, "Fe": {"Vzz_1e21_V_per_m2": -1.85, "asymmetry": 0.6}, "Cl1": {"Vzz_1e21_V_per_m2": 10.1, "asymmetry": 0.03, "Vzz_axis": "towards a neighbouring Fe", "isotope": "35Cl", "quadrupole_coupling_size_MHz": 20.0, "highest_NQR_line_MHz": 9.98}, "Cl2": {"Vzz_1e21_V_per_m2": 10.1, "asymmetry": 0.12, "Vzz_axis": "towards a neighbouring Fe", "isotope": "35Cl", "quadrupole_coupling_size_MHz": 20.0, "highest_NQR_line_MHz": 10.0}, "Cl3": {"Vzz_1e21_V_per_m2": 9.58, "asymmetry": 0.07, "Vzz_axis": "towards a neighbouring Fe", "isotope": "35Cl", "quadrupole_coupling_size_MHz": 18.9, "highest_NQR_line_MHz": 9.47}}}, "structure": {"cell": {"a": 9.937, "b": 7.172, "c": 10.371, "beta": 92.1}, "sites": [["Rb", "2a", 0, 0, 0], ["K", "2c", 0, 0, 0.5], ["Fe", "4i", 0.437, 0, 0.7435], ["Cl", "4i", 0.3183, 0, 0.5597], ["Cl", "4i", 0.3288, 0, 0.9257], ["Cl", "8j", 0.0678, 0.2501, 0.7443]], "relaxed_in": "r²SCAN+U+rVV10 (U = 2.5 eV on Fe)", "starting_structure": "a calculated one from the Alexandria database"}, "ground_state": {"method": "r²SCAN+U+rVV10", "program": "dft", "energy_above_hull_meV_per_atom": 28, "magnetic_order": "antiferromagnetic"}, "notes_on_the_results": {"notes": ["By Löwdin's projections, Cl1's p orbital along the axis of Vzz holds 1.75 electrons, and the two across it 1.91 each on average; Cl2's p orbital along the axis of Vzz holds 1.76 electrons, and the two across it 1.91 each on average; Cl3's p orbital along the axis of Vzz holds 1.75 electrons, and the two across it 1.92 each on average. These counts move charge from anions to cations, so they compare only between sites with like neighbours, and to about 0.03 electron. In our tests an imbalance of under 0.2 electron followed the gradient poorly.", "The remaining notes are on the crystal's structure and ground state.", "The crystal's relaxation moved far from the starting structure."]}, "run_times": {"this_property": ["r²SCAN+U+rVV10 single point with electric field gradients (24 atoms, 64 k-points, spin-polarised): 57 s on 16 vCPUs (Intel Xeon).", "r²SCAN+U+rVV10 single point (24 atoms, 64 k-points, spin-polarised): 73 s on 16 vCPUs (Intel Xeon).", "Together these used 35 vCPU-minutes."]}}